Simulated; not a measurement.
{"formula": "Sr2InS4", "space_group": "P-1", "property": "relaxed structure and formation energy", "method": {"name": "r²SCAN+rVV10", "program": "dft"}, "notes": ["A learned potential took the relaxation's first steps, and DFT finished it. No distortion of lower symmetry was looked for, except any that an order of spins or orbitals brings, so the crystal may be unstable against one.", "The hull is built from a list of measured and predicted phases of these elements, in the same method. Most of those were relaxed by a learned potential and then loosely by DFT, which in a few left the potential's cell as it was.", "A label such as Sr1 counts that element's sites, in the structure's order.", "The formation energy is relative to fcc Sr (ferromagnetic in r²SCAN+rVV10, unlike the real metal; the moments lower that metal by about 8 meV per Sr atom), fcc In and orthorhombic S₈.", "Our list of phases has no other structure of this formula, so none was compared.", "The gap in r²SCAN+rVV10 is typically 20 to 30% too narrow, by our tests."], "values": {"formation_energy_eV_per_atom": -1.681, "energy_above_hull_meV_per_atom": 34, "cohesive_energy_eV_per_atom": 4.37, "band_gap_eV": 1.97, "gap_is_direct": true, "least_direct_gap_eV": 1.97, "density_g_per_cm3": 3.95, "volume_Å3_per_atom": 25.12, "magnetic_order": "none", "dimensions_of_bonding": 3, "is_polar": false, "nearest_neighbours_Å": {"S–S": 2.11, "In–S": 2.39, "Sr–S": 2.92}, "neighbours": {"Sr1 and Sr3": "8 S at 2.92 to 3.61 Å", "Sr2": "9 S at 3.02 to 3.27 Å", "Sr4": "8 S at 3.02 to 3.44 Å [SrS₈ triangular dodecahedron]", "In1 and In2": "4 S at 2.39 to 2.56 Å [InS₄, with angles of 95 to 145°]", "S1 and S8": "1 S at 2.11 Å and 5 Sr at 2.98 to 3.27 Å", "S2 and S4": "1 In at 2.39 to 2.42 Å and 4 Sr at 2.92 to 3.18 Å", "S3 and S6": "1 In at 2.41 to 2.51 Å and 5 Sr at 2.99 to 3.61 Å", "S5": "2 In at 2.44 and 2.51 Å (102° apart) and 2 Sr at 3.05 and 3.06 Å", "S7": "2 In at 2.47 and 2.56 Å (104° apart) and 3 Sr (1 at 3.03, 1 at 3.19 and 1 at 3.31 Å)"}, "shortest_distances_of_other_pairs_Å": {"Sr–In": 3.65, "In–In": 3.84, "Sr–Sr": 3.9}, "lowest_mixture_of_other_formulas": [{"formula": "SrIn2S4", "space_group": "Fddd", "share_of_atoms": 0.5, "formation_energy_eV_per_atom": -1.296, "structure_is_from": "the Materials Project"}, {"formula": "SrS", "space_group": "Fm-3m", "share_of_atoms": 0.429, "formation_energy_eV_per_atom": -2.489, "structure_is_from": "the Materials Project"}, {"formula": "S", "share_of_atoms": 0.071}], "energy_above_that_mixture_meV_per_atom": 34}, "structure": {"cell": {"a": 5.931, "b": 9.627, "c": 12.703, "alpha": 104.1, "beta": 90.37, "gamma": 90.69}, "sites": [["Sr", "2i", 0.2405, 0.0827, 0.3755], ["Sr", "2i", 0.2527, 0.6223, 0.4789], ["Sr", "2i", 0.2561, 0.4252, 0.108], ["Sr", "2i", 0.2593, 0.884, 0.8438], ["In", "2i", 0.1689, 0.8043, 0.1067], ["In", "2i", 0.3148, 0.2115, 0.6975], ["S", "2i", 0.072, 0.3571, 0.3105], ["S", "2i", 0.2423, 0.3339, 0.5587], ["S", "2i", 0.2441, 0.0532, 0.1157], ["S", "2i", 0.2458, 0.6199, 0.9445], ["S", "2i", 0.2532, 0.2109, 0.8871], ["S", "2i", 0.2595, 0.9508, 0.6078], ["S", "2i", 0.2593, 0.7444, 0.2806], ["S", "2i", 0.4279, 0.3566, 0.3103]], "relaxed_in": "r²SCAN+rVV10", "before_relaxation": {"source": "a guess, made by putting other elements into another crystal's structure, and relaxing or resizing it with learned potentials", "space_group": "P-1", "cell": {"a": 5.992, "b": 9.739, "c": 12.698, "alpha": 104.09, "beta": 90.39, "gamma": 90.85}, "sites": [["Sr", "2i", 0.2389, 0.0844, 0.375], ["Sr", "2i", 0.2529, 0.6204, 0.4791], ["Sr", "2i", 0.2581, 0.4246, 0.1062], ["Sr", "2i", 0.2597, 0.8865, 0.846], ["In", "2i", 0.1672, 0.8033, 0.1088], ["In", "2i", 0.318, 0.2078, 0.6961], ["S", "2i", 0.0748, 0.3557, 0.3083], ["S", "2i", 0.241, 0.3323, 0.5589], ["S", "2i", 0.2449, 0.0486, 0.1146], ["S", "2i", 0.2449, 0.621, 0.9461], ["S", "2i", 0.2511, 0.2116, 0.8866], ["S", "2i", 0.2605, 0.9485, 0.6092], ["S", "2i", 0.2619, 0.7461, 0.2829], ["S", "2i", 0.4263, 0.3551, 0.3089]]}}, "notes_on_the_results": {"notes": ["Through its 8 to 9 S, each Sr shares faces with 4 to 7 Sr, edges with 1 to 3 Sr and 1 to 3 In, and corners with 5 to 7 Sr and 1 to 4 In. Through its 4 S, In1 shares edges with 5 Sr, and corners with 4 Sr and 2 In (In–S–In 102 to 104°). Through its 4 S, In2 shares edges with 4 Sr, and corners with 6 Sr and 2 In (In–S–In 102 to 104°).", "The relaxed crystal is itself among the listed phases, one built by analogy with a form of Ba₂InS₄.", "No moments survive from a start with parallel spins.", "The band gap is direct, at the zone-boundary point k = (0.5, 0, 0). The valence bands are as high at the zone-boundary point k = (0.5, 0, −0.5), to within 0.01 eV. Here k is in the reciprocal axes of the conventional cell."], "on_the_method": {"known_error": "On compounds with a large volume per atom in our tests, it missed measured formation enthalpies by 0.06 eV per atom and volumes by 1.7% on average. Its competing phases and elements may have used any of our builds. Put on one zero, their energies agreed within 0.13 meV per atom in nine of ten, but about one magnetic run in fifty ended in another state."}}, "run_times": {"relaxation_and_ground_state": ["The learned potential PET-MAD, first guess at the structure, which DFT may not use (28 atoms): 14 s on 4 vCPUs (AMD EPYC).", "r²SCAN+rVV10 single point, 2 runs (28 atoms): 14 s (16 k-points, spin-polarised) and 21 s (64 k-points) on 16 vCPUs (AMD EPYC).", "r²SCAN+rVV10 relaxation (28 atoms, 16 k-points, 7 steps): 19 s on 16 vCPUs (AMD EPYC).", "r²SCAN+rVV10 single point with band energies, 3 runs (28 atoms, 16 k-points): from 20 s (bands at 45 k-points) to 31 s (bands at 85 k-points) on 16 vCPUs, summing to 75 s.", "Together these used 35 vCPU-minutes."]}}